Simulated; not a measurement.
{"formula": "Sc2Ru3Al", "space_group": "Cmmm", "property": "Mössbauer parameters", "of": {"nucleus": "99Ru"}, "method": {"name": "r²SCAN", "program": "dft", "known_error": "In our tests its isomer shifts missed 11 measured ones by 0.06 mm/s on average, of a range of 1.9."}, "notes": ["The parameters are for atoms at rest. Velocities are for the γ ray of 89.4 keV. The coupling is eQVzz, for the excited level's tabulated quadrupole moment Q of +231 mb (Stone, IAEA, INDC(NDS)-0833, 2021). A site's number counts its element's sites in the structure's order.", "The isomer shift is against Ru metal, from the density at the nucleus by a straight line that is fitted to the measured shifts of 11 sites. Four of those are complex ions, which we calculated in salts of our own choice. We haven't compared this nucleus's calculated couplings with measured ones.", "Where the asymmetry is near 1, the signs and Vzz's axis say little."], "structure": {"cell": {"a": 4.365, "b": 13.228, "c": 3.173}, "sites": [["Sc", "4i", 0, 0.3372, 0], ["Ru", "2c", 0.5, 0, 0.5], ["Ru", "4j", 0, 0.1602, 0.5], ["Al", "2a", 0, 0, 0]], "relaxed_in": "r²SCAN", "starting_structure": "a calculated one from the Alexandria database"}, "values": {"sites": {"Ru1": {"isomer_shift_mm_per_s": -0.31, "quadrupole_coupling_mm_per_s": 0.43, "Vzz_1e21_V_per_m2": 5.54, "asymmetry": 0.86, "Vzz_axis": "along b"}, "Ru2": {"isomer_shift_mm_per_s": -0.22, "quadrupole_coupling_mm_per_s": 0.3, "Vzz_1e21_V_per_m2": 3.88, "asymmetry": 0.64, "Vzz_axis": "along a"}}, "mean_isomer_shift_mm_per_s": -0.25}, "ground_state": {"method": "r²SCAN", "program": "dft", "energy_above_hull_meV_per_atom": 17, "magnetic_order": "none"}, "notes_on_the_results": {"notes": ["By Löwdin's projections, Ru1's d orbitals hold 7.58 electrons, and dxy + dx²−y² − (dxz + dyz)/2 − dz² is −0.12, with z along the axis of Vzz; Ru2's d orbitals hold 7.60 electrons, and dxy + dx²−y² − (dxz + dyz)/2 − dz² is −0.07, with z along the axis of Vzz. These counts move charge from anions to cations, so they compare only between sites with like neighbours, and to about 0.03 electron. A positive imbalance makes Vzz more positive, but uneven p orbitals, which aren't counted, often outweigh it."]}, "run_times": {"this_property": ["r²SCAN single point with electric field gradients (6 atoms, 4,160 k-points): 16 s on 16 vCPUs (AMD EPYC).", "r²SCAN single point with electric field gradients (6 atoms, 1,950 k-points): 25 s on 4 vCPUs (AMD EPYC).", "r²SCAN single point (6 atoms, 972 k-points): 19 s on 4 vCPUs (AMD EPYC).", "Together these used 7.2 vCPU-minutes."]}}